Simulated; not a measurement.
{"formula": "Sr2PtAg", "space_group": "P4/mmm", "property": "optical response and colour of a metal", "method": {"name": "r²SCAN", "program": "dft", "known_error": "In our tests on 21 metals, its reflectance near 633 nm missed the measured one by 4 percentage points in the median, but by 19 to 28 in copper, TiN and AuAl₂, and in an earlier test by 38 in VN."}, "notes": ["The spectrum is that of independent particles, without local fields or spin–orbit coupling. The free electrons' damping isn't calculated, but taken as 0.1 eV. The transitions between bands are smeared by 0.1 eV, and their lifetimes, which would smooth peaks and dips, are left out.", "A reflectance is a flat surface's at normal incidence, and the colour is that of its mirror reflection in daylight. They and ε are means over polarisations. The film is free-standing and has that mean ε, and the sunlight is AM1.5G. The sphere is far smaller than the wavelength, and a value for a range is a mean over photon energy.", "r²SCAN puts the filled d bands of Ag too high, so any transitions from them begin too low, in a true metal by some tenths of an eV.", "The lowest plasmon is taken as the first energy at which ε₁ rises through zero with an ε₂ under 2, or under 5 if that zero is sharp. The strongest peak of energy loss can lie far higher. Over 8 eV ε₁ often grazes zero, so the plasmon can be many eV wide, and another zero could have counted. Its energy hasn't been tested against measurement."], "caution": "The crystal's structure or ground state is in some doubt; see the notes after the results.", "structure": {"cell": {"a": 3.753, "c": 7.632}, "sites": [["Sr", "2g", 0, 0, 0.2289], ["Pt", "1c", 0.5, 0.5, 0], ["Ag", "1d", 0.5, 0.5, 0.5]], "relaxed_in": "r²SCAN", "starting_structure": "a calculated one from the Open Quantum Materials Database"}, "values": {"unscreened_plasma_energy_of_free_electrons_eV": 4.96, "least_unscreened_plasma_energy_over_polarisations_eV": 4.91, "polarisation_of_plasmon_and_onset": "none, as they are those of the mean ε", "lowest_plasmon_eV": 9.82, "interband_onset_eV": null, "reflectance_percent": {"450 nm": 53, "550 nm": 55, "633 nm": 52, "650 nm": 52}, "permittivity_at_633_nm": {"ε1": -0.26, "ε2": 17}, "interband_ε2": {"0.5 eV": 7.0, "0.75 eV": 2.5, "1 eV": 3.1, "1.25 eV": 5.4, "1.5 eV": 13, "2 eV": 17, "3 eV": 6.4, "5 eV": 3.1}, "plasmonic_quality_−ε1/ε2_at_633_nm": 0.01, "colour_CIELAB": {"L*": 79, "a*": -4, "b*": 1, "C*": 4}, "sunlight_absorbed_by_an_opaque_piece_percent": 45, "daylight_through_a_10_nm_film_percent": 29, "width_of_hyperbolic_range_eV": 0.0, "absorption_of_a_small_sphere_in_water_um2_per_um3": {"400 to 700 nm": 26, "700 to 1350 nm": 10}, "mean_interband_ε2_from_800_to_2500_nm": 5.2}, "ground_state": {"method": "r²SCAN", "program": "dft", "energy_above_hull_meV_per_atom": 71, "magnetic_order": "none"}, "notes_on_the_results": {"notes": ["The free electrons' plasma energy is 4.96 eV (5.0 across c and 4.9 along c). The mean ε₁ first rises through zero at 1.22 eV, but with an ε₂ of 6.3 that is too damped to count as a plasmon. The lowest zero that is sharp, or has little loss, is the plasmon at 9.82 eV.", "Up to 8 eV, the mean ε₂ of the transitions between bands has local peaks of 17 at 1.8 eV and 4.8 at 6.0 eV. It is already over 1 at 0.3 eV, the lowest energy that is looked at, so no onset is given. A clear window, in which it stays under 1 just above the plasmon, is looked for only where the plasmon lies under 5 eV.", "At 633 nm, by axis, ε is −2.9 + 18i across c and 5.1 + 17i along c. Depending on the polarisation, it reflects 55% across c and 47% along c, a contrast of 9 points by the unrounded values.", "Between 0.5 and 5 eV, a small sphere of it in water absorbs with its most prominent peak at 4.00 eV, where its cross-section for each volume is 79 μm² per μm³ and ε is −1.4 + 3.9i for the polarisation that absorbs most. The sphere's plasmon needs ε₁ near −3.5 and a small ε₂.", "From 1.76 eV to 2.19 eV, ε₁ is negative for one polarisation and positive for another, and that is the widest of several such stretches. But to count as hyperbolic it has to be larger in size than ε₂ in both, and no such range is 0.05 eV wide. Within that stretch it comes nearest at 2.02 eV, where ε is −3.5 + 17i across c and 3.6 + 17i along c.", "The remaining notes are on the crystal's structure and ground state.", "The crystal lies 71 meV per atom above another structure of this formula, one from OQMD in space group P2_1/m."]}, "run_times": {"this_property": ["r²SCAN single point with independent-particle optics (4 atoms, 512 k-points, 76 bands, k·p interpolation between the k-points): 56 s on 4 vCPUs (Intel Xeon)."]}}